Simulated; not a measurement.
{"film": "amorphous Ga–Zn oxide (Ga:Zn = 1:2)", "defect": "one added H", "method": "Plane-wave PAW DFT in VASP 6.6.1, with the potentials In_d, Ga_d_GW, Zn, O and H, at 450 eV, in a periodic amorphous cell of about 72 metal atoms, made self-consistent at the one k-point (¼, ¼, ¼). Each run begins with a rough one in PBEsol, which in a charged cell gives a BRMIX warning, as it starts from neutral atoms. Every run is a single point at a structure that r²SCAN relaxed in our DFT code, in a cell that a learned potential had quenched. A defect's structure is a minimum from a search about one site. It needn't be the lowest there, nor its charge the stable one. The cell has one defect for about 100 O, and a uniform background cancels any charge. Its O are matched to the perfect film's by the least movement, which also names any vacant site, and a distance from the defect is from the nearest of that site and its H. r²SCAN and LAK are meta-GGAs, and HSE06 is a screened hybrid. A shift is a core electron's binding energy, as XPS sees it, less its element's mean in the perfect cell. An initial-state shift has no hole, and is that of the depth of r²SCAN's 1s level, for the metals too. A shift with the hole comes from the cost in total energy of taking an electron from one atom's O 1s, In 3d, Ga 2p or Zn 2p shell and out of the cell, while the valence electrons relax, without spin, and the atoms and the other core electrons are held. That cost less the 1s level's depth is set against its mean over eight O, or two atoms of that metal, drawn at random from the perfect cell, and the difference is added to the initial-state shift. A defect's cell is aligned with the perfect one on the levels of the half of the atoms that lie furthest from the defect. The atoms described are any hydroxyl's O, the nearest metal to any H on metal and, where electrons are trapped, the nearby metal or pair of metals whose spheres gain most s electrons in r²SCAN. Beside an H, those must also match the metals that hold the electrons in our DFT code. If that leaves no O or no metal, the most changed one is added, which is that within 4 Å whose 1s level the defect moves most, up or down. In, Ga and Zn count as bonded to O within 2.65, 2.35 and 2.5 Å, and to H within 2.45, 2.2 and 2.25, and H to O within 1.3.", "film's_making": "The film is modelled by 7 cubic, periodic and stoichiometric cells of 156 atoms, with no surface and no hydrogen of their own. A learned potential cooled each from a melt, at 30 K/ps from 1,900 to 700 K, at no pressure. Most compositions were cooled more slowly, but those like this one then tend to crystallise. 1 more of this film's cells was dropped for beginning to crystallise. r²SCAN relaxed the cells to zero pressure, though a cube keeps a shear stress of about 1 GPa, and aged them: it put a vacancy (neutral, and +2) or a proton at each O, or a hydride beside each metal atom, relaxed, undid that and relaxed again, and kept any form that was over 0.04 eV lower with no O–O or metal–metal bond. A wider search can still find lower ones. A sputtered or ALD film isn't made so, and its structure may differ.", "known_errors": "An initial-state shift can have the wrong sign beside a defect: in our first 450 or so defects, r²SCAN's hole added 0.4 to 1.0 eV at a hydroxyl, and took 0.3 to 1.0 eV from a metal with trapped electrons, 0.2 ± 0.1 from a hydride's metal and 0.1 ± 0.2 from an O beside a vacancy. Beside a charged defect that was alone, with no free carriers, the shifts would be roughly 0.2 eV higher for each positive charge and lower for each negative one, which can be 100% of them, and that isn't added. The few drawn atoms leave the zero of the shifts with a hole unsure by about 0.04 eV, or 8% of a shift of 0.5 eV. In five defects' cells, a cutoff of 600 eV or four k-points moved r²SCAN's shifts by at most 0.01 eV, or 2% of their mean size. Between gases, such shifts were within about 5% of those of PySCF with all electrons, though each metal had only two or three gases. No larger cell was tried, and no second code has repeated a film.", "lab_check": "Against hydroxyls' measured O 1s shifts in eight crystalline hydroxides and oxyhydroxides, r²SCAN's were 14% (0.16 eV) off on average, mostly too small, which passes our bar of 25%. LAK's and HSE06's were 12% off. In amorphous InGaZnO₄, ZnGa₂O₄ and ZnAl₂O₄, seven separations of O 1s from a metal's line, less the same in that metal's own oxide, were 92% (0.23 eV) off in r²SCAN, which misses that bar, though the sources themselves scatter by 0.1 to 0.3 eV. The shifts of metal–metal bonds in GaSe and InSe had the right sign and were 33% too small, but are too few for a test. No shift at a vacancy or a hydride was checked.", "series": "XPS shifts: added H atoms in amorphous Ga–Zn oxide (Ga:Zn = 1:2)", "cell": {"name": "cell 7, site 140", "atoms_with_no_defect": "Ga24 Zn48 O84", "side_Å": 12.62, "film's_density_g/cm³": 5.14}, "charge": "−1", "hydrogen_is": "a hydroxyl", "atoms_within_4_Å_of_the_defect_or_described_below,_by_their_numbers_in_this_cell,_xyz_in_Å": "H 156: 0.00 0.00 0.00; O 113: 0.08 0.65 -0.75; O 131: 0.04 -0.40 1.68; Ga 9: 1.23 2.02 -0.33; O 106: -0.44 -2.25 -0.86; Ga 1: -0.52 0.20 -2.47; Zn 50: -1.30 -1.74 1.76; Ga 0: -0.11 1.25 2.51; O 82: 0.94 2.38 1.44; O 138: -2.22 -0.36 -2.30; O 126: 0.82 -0.90 -3.03; Zn 57: -2.30 -2.00 -1.27; Zn 38: 1.48 -0.95 2.90; O 140: 3.06 1.61 -0.28; Zn 65: 0.96 -2.59 -2.15; O 125: -2.83 -2.20 0.63; Zn 34: -2.98 1.80 1.36; Zn 42: -3.67 -0.42 0.78; Zn 25: 3.75 -0.08 0.52; O 105: 0.99 3.40 -1.44; Ga 20: -0.07 -3.91 -0.09; O 83: -1.66 2.12 2.86; O 116: -0.25 1.61 -3.61", "about_this_form": ["In r²SCAN this form's highest filled level lies over the conduction edge or within 0.3 eV of it, so in a larger cell the band may take its electrons.", "Its H is bonded as at charge +1, and metals nearby trap the two further electrons. Except in Ga-rich films with no In, such forms nearly always lie over their site's form at +1 in HSE06, even with the Fermi level at the conduction edge.", "The film doesn't go back once this defect is undone, so its changes include a lasting rearrangement."], "atoms": [{"line": "O 1s of atom 113", "is": "a hydroxyl's O", "neighbours_(and_how_many_O_each_metal_has)": "Ga at 1.84 Å (4 O), Ga at 1.88 Å (4 O); H at 0.996 Å", "from_the_defect_Å": 1.0, "in_the_perfect_film": "Ga at 1.84 Å (4 O), Ga at 1.86 Å (4 O), Ga at 1.92 Å (4 O)", "moved_from_there_Å": 0.75, "initial-state_shift_in_r²SCAN_eV": 0.95, "of_which_the_change_from_the_perfect_film_eV": 0.81, "shift_with_the_hole_eV": {"r²SCAN": 1.87, "LAK": 2.01, "HSE06": 1.92}}, {"line": "Zn 2p of atom 42", "is": "a metal with a share of the trapped electrons", "neighbours": "O at 1.98, 2.12 and 2.34 Å; nearest metal Zn at 2.40 Å", "from_the_defect_Å": 3.78, "in_the_perfect_film": "O at 1.84, 1.96, 1.97 and 2.14 Å; nearest metal Zn at 2.92 Å", "moved_from_there_Å": 0.45, "s_electrons_gained_in_r²SCAN": 0.14, "initial-state_shift_in_r²SCAN_eV": 0.42, "of_which_the_change_from_the_perfect_film_eV": 0.46, "shift_with_the_hole_eV": {"r²SCAN": -0.32, "LAK": -0.34, "HSE06": -0.46}}, {"line": "Zn 2p of atom 34", "is": "a metal with a share of the trapped electrons", "neighbours": "O at 2.02, 2.07 and 2.17 Å; nearest metal Zn at 2.40 Å", "from_the_defect_Å": 3.74, "in_the_perfect_film": "O at 1.89, 1.95, 1.99 and 2.12 Å; nearest metal Ga at 2.71 Å", "moved_from_there_Å": 0.54, "s_electrons_gained_in_r²SCAN": 0.08, "initial-state_shift_in_r²SCAN_eV": 0.1, "of_which_the_change_from_the_perfect_film_eV": 0.37, "shift_with_the_hole_eV": {"r²SCAN": -0.51, "LAK": -0.55, "HSE06": -0.63}}], "other_atoms_within_4_Å": {"columns": "the atom (and its neighbours), its distance from the defect in Å, its initial-state shift in r²SCAN, and the change in that from the perfect film, in eV", "rows": ["O 131 (GaZn2) 1.72 0.01 0.45", "Ga 9 (4 O) 2.39 0.07 0.54", "O 106 (GaZn2, was Zn4) 2.45 -0.83 -0.68", "Ga 1 (4 O) 2.53 0.05 0.05", "Zn 50 (4 O) 2.80 -0.17 -0.10", "Ga 0 (4 O) 2.80 -0.11 0.16", "O 82 (Ga2Zn2, was GaZn2) 2.94 0.11 0.63", "O 138 (GaZn2) 3.22 -0.05 -0.31", "O 126 (Ga2Zn) 3.27 0.01 0.06", "Zn 57 (4 O) 3.30 -0.36 -0.64", "Zn 38 (5 O, was 4 O) 3.40 -0.20 0.58", "O 140 (GaZn3, was GaZn2) 3.47 0.56 0.76", "Zn 65 (4 O) 3.50 -0.23 -0.25", "O 125 (Zn4, was GaZn2) 3.64 -0.44 0.42", "Zn 25 (4 O) 3.78 0.07 0.15", "O 105 (GaZn2) 3.83 -0.27 -0.13", "Ga 20 (4 O) 3.91 -0.30 -0.88", "O 83 (GaZn2, was GaZn3) 3.93 -0.33 -0.12", "O 116 (Ga2Zn) 3.96 0.16 -0.04"]}, "initial-state_shifts_in_r²SCAN_of_the_cell's_83_O_other_than_a_hydroxyl's": {"mean_change_from_the_perfect_film_of_the_10_within_4_Å_eV": 0.1, "greatest_eV": {"here": 0.71, "at_the_same_sites_in_the_perfect_film": 1.23}, "number_over_+0.8_eV": {"here": 0, "at_the_same_sites_in_the_perfect_film": 1}}, "rough_addition_to_the_shifts_beside_the_defect_if_it_were_alone,_with_no_background_or_free_carriers,_as_a_point_charge_in_the_film's_calculated_static_permittivity_eV": -0.26, "mean_seconds_for_one_hole_on_16_vCPUs,_with_the_last_two_starting_from_r²SCAN's_orbitals": {"the start in PBEsol": 251, "r²SCAN": 335, "LAK": 345, "HSE06": 2835}, "run_times": ["r²SCAN ground state, with core levels and field gradients, in VASP, 2 runs (156 to 157 atoms): 470 to 616 s each on 16 vCPUs (AMD EPYC).", "single points with a core hole in r²SCAN, then LAK, then HSE06, in VASP, 3 runs (157 atoms): 2,445 to 4,644 s each on 16 vCPUs (AMD EPYC).", "LAK ground state, with core levels and field gradients, in VASP (157 atoms): 511 s on 16 vCPUs (AMD EPYC).", "HSE06 ground state, with core levels and field gradients, in VASP (157 atoms): 2,327 s on 16 vCPUs (AMD EPYC)."]}